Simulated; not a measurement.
{"formula": "NaSbS2", "space_group": "C2/c", "property": "the band gap in LAK, TASK, mTASK or HLE17, semilocal stand-ins for a hybrid", "method": {"name": "a meta-GGA made for gaps, starting from the crystal as relaxed in r²SCAN", "program": "VASP 6.6.1", "settings": {"functional": "mTASK"}, "run_in": "mTASK", "in_general": "Each meta-GGA is self-consistent on the ground state's structure and magnetic order, without spin–orbit coupling. Against measured gaps, our mean signed errors for s–p semiconductors and for insulators over 4.5 eV were: TASK +0.1 and −0.5 eV, mTASK +0.4 and +0.5, LAK −0.2 and −2.4, HLE17 −0.3 and −1.7, and r²SCAN −0.6 and −2.5. All were low for oxides with empty d shells, and TASK averaged −0.7 in oxides and fluorides. VASP gives the levels, and our own scripts find the band edges. Any check in GPAW calls Libxc through a wrapper of our own for LAK and HLE17, and makes some of its PAW files afresh.", "caveats": ["Where Na or a heavier alkali is a main cation, and any other metal is Bi or of groups 1 and 2, mTASK can make a gap far too wide.", "It was published in P-1, but has C2/c within 0.1 Å."]}, "notes": ["Where Na or a heavier alkali is a main cation, and any other metal is Bi or of groups 1 and 2, mTASK can make a gap far too wide. TASK gives CsK₂Sb 2.9 eV, and mTASK 3.4, for a measured 1.2 (as quoted by Aryal et al., 2025). In our 19 such crystals to which r²SCAN gives under 3.5 eV, TASK lay 1.1 eV over HSE06 on average, though HSE06 may itself be too low."], "values": {"band_gap_in_mTASK_in_eV": 1.86, "excess_of_the_least_direct_gap_over_the_band_gap_in_mTASK_in_eV": 0.07}, "structure": {"cell": {"a": 8.285, "b": 8.328, "c": 6.863, "beta": 124.58}, "sites": [["Na", "4e", 0, 0.1343, 0.25], ["Sb", "4e", 0, 0.6015, 0.25], ["S", "8f", 0.2213, 0.4114, 0.2407]], "relaxed_in": "r²SCAN", "starting_structure": "a measured one from the Crystallography Open Database"}, "notes_on_the_results": {"notes": ["Band gap in mTASK, by VASP, on the structure that r²SCAN gave: 1.86 eV, indirect, from the zone-boundary point k = (0, 1, 0) to a point near k = (0.96, 0, −0.53). The least direct gap is 1.93 eV, at the zone-boundary point k = (0, 1, 0). Here k is in the reciprocal axes of the conventional cell.", "Band gap in r²SCAN itself, by our DFT code in the ground state: 1.20 eV, indirect, from the zone-boundary point k = (0, 1, 0) to a point near k = (0.95, 0, −0.56)."]}, "run_times": {"this_calculation": ["VASP, mTASK ground state and band-edge search (8 atoms, 4×4×4 k-mesh): 3.6 min on 16 vCPUs (AMD EPYC)."]}}